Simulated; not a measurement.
{"formula": "AlGeTe", "space_group": "R-3m", "property": "relaxed structure and formation energy", "method": {"name": "r²SCAN+rVV10", "program": "dft", "known_error": "On layered crystals in our tests, it missed measured formation enthalpies by 0.08 eV per atom and volumes by 1.9% on average. Its competing phases and elements may have used one too. Put on one zero, their energies agreed within 0.13 meV per atom in nine of ten, but about one magnetic run in fifty ended in another state."}, "notes": ["The values with spin–orbit coupling rest on a further run, with no atom moved. All the others leave it out.", "The hull is built from a list of measured and predicted phases of these elements, in the same method. Most of those were relaxed by a learned potential and then loosely by DFT, which in a few left the potential's cell as it was.", "The formation energy is relative to fcc Al, diamond Ge and trigonal Te.", "Our list of phases has no other structure of this formula, so none was compared.", "Without spin–orbit coupling, a narrow gap in r²SCAN+rVV10 of a compound of Sb, Te, Hg or Tl can be too wide as well as too narrow."], "structure": {"cell": {"a": 4.055, "c": 35.526}, "sites": [["Al", "6c", 0, 0, 0.2472], ["Ge", "6c", 0, 0, 0.1782], ["Te", "6c", 0, 0, 0.3839]], "relaxed_in": "r²SCAN+rVV10", "before_relaxation": {"source": "a calculated one, made by putting other elements into a structure from the Materials Project or the Crystallography Open Database and relaxing it with the learned potential PET-OMat", "space_group": "R-3m", "cell": {"a": 4.115, "c": 37.999}, "sites": [["Al", "6c", 0, 0, 0.2428], ["Ge", "6c", 0, 0, 0.1774], ["Te", "6c", 0, 0, 0.3908]]}}, "values": {"formation_energy_eV_per_atom": -0.331, "energy_above_hull_meV_per_atom": 0, "cohesive_energy_eV_per_atom": 3.77, "band_gap_eV": 0.88, "gap_is_direct": true, "least_direct_gap_eV": 0.88, "density_g_per_cm3": 4.47, "volume_Å3_per_atom": 28.11, "magnetic_order": "none", "formation_energy_with_spin_orbit_eV_per_atom": -0.325, "band_gap_with_spin_orbit_eV": 0.83, "least_direct_gap_with_spin_orbit_eV": 0.83, "dimensions_of_bonding": 2, "is_polar": false, "nearest_neighbours_Å": {"Al–Ge": 2.45, "Al–Te": 2.66}, "neighbours": {"Al": "1 Ge at 2.45 Å and 3 Te at 2.66 Å [AlGeTe₃ tetrahedron, angles 99 to 118°]", "Ge": "1 Al at 2.45 Å and 3 Ge at 2.48 Å", "Te": "3 Al at 2.66 Å [TeAl₃ trigonal pyramid]"}, "lowest_mixture_of_other_formulas": [{"formula": "Al7Te10", "space_group": "R32", "share_of_atoms": 0.567, "formation_energy_eV_per_atom": -0.52, "structure_is_from": "the Materials Project"}, {"formula": "Ge", "share_of_atoms": 0.333}, {"formula": "Al", "share_of_atoms": 0.1}], "energy_above_that_mixture_meV_per_atom": -36}, "notes_on_the_results": {"notes": ["DFT reaches this structure both by itself and after a learned potential has taken the relaxation's first steps. No distortion of lower symmetry was looked for, except any that an order of spins or orbitals brings, so the crystal may be unstable against one.", "Through its 3 Te, Al shares corners with 6 Al (Al–Te–Al 99°). That count leaves out Ge.", "The strongest bonds, judged by their lengths, form layers, and the shortest contact between those is Te–Te at 4.29 Å.", "The relaxed crystal is itself among the listed phases, one built by analogy with a form of GaGeTe.", "No moments survive from a start with parallel spins.", "The band gap is direct, at the zone-boundary point k = (0, 0, 1.5). Here k is in the reciprocal axes of the conventional cell."]}, "run_times": {"relaxation_and_ground_state": ["r²SCAN+rVV10 single point, 3 runs (6 atoms): from 5 s (100 k-points) to 7 s (64 k-points, spin-polarised) on 4 vCPUs (AMD EPYC), summing to 18 s.", "r²SCAN+rVV10 relaxation, 3 runs (6 atoms): from 8 s (49 k-points, 6 steps) to 10 s (64 k-points, 6 steps) on 4 vCPUs (AMD EPYC), summing to 27 s.", "r²SCAN+rVV10 relaxation (6 atoms, 338 k-points, 5 steps): 9 s on 16 vCPUs (AMD EPYC).", "r²SCAN+rVV10 single point with band energies, 2 runs (6 atoms, 128 k-points): 7 s (bands at 3 k-points) and 9 s (bands at 88 k-points) on 4 vCPUs (AMD EPYC).", "r²SCAN+rVV10+SOC single point with band energies (6 atoms, 100 k-points, bands at 8 k-points): 7 s on 16 vCPUs (AMD EPYC).", "Together these used 8.3 vCPU-minutes."]}}